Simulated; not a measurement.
{"formula": "Mn2FeF8", "space_group": "I-42m", "property": "relaxed structure and formation energy", "method": {"name": "r²SCAN+U (U = 1.7 eV on Mn and 2.5 eV on Fe)", "program": "dft", "known_error": "On oxides and halides with a U in our tests, it missed measured formation enthalpies by 0.03 eV per atom and volumes by 1% on average. Its competing phases and elements may have used any of our builds. Put on one zero, their energies agreed within 0.13 meV per atom in nine of ten, but about one magnetic run in fifty ended in another state."}, "notes": ["A learned potential took the relaxation's first steps, and DFT finished it. No distortion of lower symmetry was looked for, except any that an order of spins or orbitals brings, so the crystal may be unstable against one.", "The hull is built from a list of measured and predicted phases of these elements, in the same method. Most of those were relaxed by a learned potential and then loosely by DFT, which in a few left the potential's cell as it was.", "The energies of the metals with a U, and of O₂, F₂ and Cl₂, each have a shift that is fitted to measured formation enthalpies.", "In our tests on fluorides of Cr and Co, the method favoured the metal's higher valence by about 0.2 eV per metal atom, which bears on the energy above the hull.", "The states at the Fermi level are averaged over about 0.1 eV.", "A label such as F1 counts that element's sites, in the structure's order.", "The formation energy is relative to Mn's fitted energy, Fe's fitted energy and F₂'s fitted energy.", "Our list of phases has no other structure of this formula, so none was compared.", "r²SCAN+U can choose the wrong magnetic order, or give one to a crystal that really has none."], "caution": "Some of these results are doubtful; see the notes after them.", "values": {"formation_energy_eV_per_atom": -2.711, "energy_above_hull_meV_per_atom": 66, "band_gap_eV": 0.0, "states_at_fermi_level_per_eV_per_atom": 0.15, "unenhanced_sommerfeld_coefficient_mJ_per_K2_per_mol_of_atoms": 0.35, "density_g_per_cm3": 4.27, "volume_Å3_per_atom": 11.24, "magnetic_order": "ferrimagnetic", "kind_of_order_is_decided_in_this_method": false, "net_moment_μB_per_formula_unit": 4.0, "dimensions_of_bonding": 3, "is_polar": false, "nearest_neighbours_Å": {"Fe–F": 1.88, "Mn–F": 1.95}, "neighbours": {"Mn": "6 F (2 at 1.95, 2 at 2.03 and 2 at 2.08 Å) [MnF₆ octahedron, angles 84 to 102°]", "Fe": "8 F (4 at 1.88 and 4 at 2.48 Å)", "F1": "2 Mn at 1.95 and 2.08 Å (135° apart) and 1 Fe at 2.48 Å", "F2": "1 Fe at 1.88 Å and 1 Mn at 2.03 Å (Fe–F–Mn 163°)"}, "shortest_distances_of_other_pairs_Å": {"Mn–Fe": 3.61, "Mn–Mn": 3.72}, "lowest_mixture_of_other_formulas": [{"formula": "Mn2F5", "space_group": "P-1", "share_of_atoms": 0.636, "formation_energy_eV_per_atom": -2.855, "structure_is_from": "our own calculations"}, {"formula": "FeF3", "space_group": "R-3c", "share_of_atoms": 0.364, "formation_energy_eV_per_atom": -2.638, "structure_is_from": "the Materials Project"}], "energy_above_that_mixture_meV_per_atom": 66}, "structure": {"cell": {"a": 4.714, "c": 11.125}, "sites": [["Mn", "4e", 0, 0, 0.3243], ["Fe", "2a", 0, 0, 0], ["F", "8i", 0.2086, 0.2086, 0.185], ["F", "8i", 0.2372, 0.2372, 0.4385]], "relaxed_in": "r²SCAN+U (U = 1.7 eV on Mn and 2.5 eV on Fe)", "before_relaxation": {"source": "a calculated one from the Open Quantum Materials Database", "space_group": "I-42m", "cell": {"a": 4.68, "c": 10.815}, "sites": [["Mn", "4e", 0, 0, 0.3233], ["Fe", "2a", 0, 0, 0], ["F", "8i", 0.2079, 0.2079, 0.1883], ["F", "8i", 0.2317, 0.2317, 0.4385]]}}, "notes_on_the_results": {"notes": ["Through its 6 F, Mn shares an edge with 1 Fe, and corners with 4 Mn (Mn–F–Mn 135°) and 4 Fe. Through its 8 F, Fe shares edges with 2 Mn, and corners with 8 Mn.", "Occupations of the d shells' natural orbitals, out of 1 for each spin, with U = 2.5 eV on Fe and 1.7 eV on Mn: Mn, majority 1.00, 0.99 × 2, 0.96, 0.69 and minority 0.12, 0.09, 0.04 × 2, 0.03; Fe, majority 0.99 × 5 and minority 0.22, 0.13 × 2, 0.11, 0.10.", "The electrons with a U may settle in several states, and this is the lowest that a search found in this cell.", "Its Fermi level lies about 0.5 eV below a gap of about 0.9 eV, with 1 hole between them for every 11 atoms.", "The crystal comes out as a metal with its U, which suits insulators: a U favours moments, and an order of charges or orbitals that would open a gap can be missed."]}, "run_times": {"relaxation_and_ground_state": ["The learned potential PET-OMat, first guess at the structure, which DFT may not use (11 atoms): 13 s on 4 vCPUs (AMD EPYC).", "r²SCAN+U single point, 11 runs (spin-polarised): from 9 s (11 atoms, 75 k-points, light settings) to 26 s (11 atoms, 200 k-points, light settings) on 4 vCPUs, summing to 2.8 min.", "r²SCAN+U single point, 7 runs (spin-polarised): from 12 s (22 atoms, 128 k-points, light settings) to 19 s (11 atoms, 864 k-points) on 16 vCPUs (AMD EPYC), summing to 1.7 min.", "r²SCAN+U search for the lowest filling of the orbitals, 2 runs (11 atoms, 3×3×3 k-mesh, spin-polarised, light settings): 7 to 28 s each on 4 vCPUs.", "r²SCAN+U relaxation, 2 runs (11 atoms, 288 k-points, spin-polarised, 6 steps): 16 to 17 s each on 16 vCPUs (AMD EPYC).", "r²SCAN+U single point with band energies, 2 runs (11 atoms, 864 k-points, spin-polarised): 16 s (bands at 6 k-points) and 21 s (bands at 153 k-points) on 16 vCPUs (AMD EPYC).", "Together these used 60 vCPU-minutes."]}}